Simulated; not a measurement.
{"formula": "Cr3CoAs4", "space_group": "P2/m", "property": "magnetic ground state among collinear orders", "method": {"name": "r²SCAN", "program": "dft", "known_error": "On metals of V to Ni other than oxides and halides in our tests, it told rightly whether a magnet has a net moment or is an antiferromagnet in 82 of 96, made strong magnets' net moments 14% too large on average, and gave moments to 13 of 22 that have no magnetic order. Its competing phases and elements may have used any of our builds. Put on one zero, their energies agreed within 0.13 meV per atom in nine of ten, but about one magnetic run in fifty ended in another state."}, "notes": ["The moments are spins alone, and a site's is that within a sphere whose radius is about 0.4 of its atom's shortest bond.", "A label such as Cr1 counts that element's sites, in the structure's order.", "The polarisation is averaged over about 0.1 eV.", "Moments that are too large can reverse the polarisation's sign, as they do in iron.", "r²SCAN puts the magnetic metals Cr, Fe and Co too low in energy beside many of their compounds, so one that has been made can seem unstable, most of all where that element is among its competing phases.", "In our tests r²SCAN made most magnetic metals' net moments too large, a few by over half. A weak moment can be several times too large, and even a large one may not be real.", "r²SCAN's large moments on Cr made several metals' volumes over 5% too large in our tests."], "caution": "Some of these results are doubtful; see the notes after them.", "values": {"magnetic_order": "ferrimagnetic", "kind_of_order_is_decided_in_this_method": true, "net_moment_μB_per_formula_unit": 3.76, "magnetisation_T": 0.34, "site_moments_μB": {"Cr1": 2.92, "Cr2": -2.62, "Cr3": 2.85, "Co": 0.87, "As1": -0.1, "As2": -0.07}, "spin_polarisation_at_fermi_level_percent": 52, "list_of_orders": [{"order": "parallel spins", "energy_meV_per_magnetic_atom": 0}, {"order": "the ground state's order (spins opposed in none of the Co–Cr3 pairs at 2.79 Å, all of the Cr1–Cr2 pairs at 2.79 Å, all of the Co–Cr2 pairs at 3.48 Å and none of the Cr1–Cr3 pairs at 3.49 Å)", "energy_meV_per_magnetic_atom": 1.8}, {"order": "spins opposed in none of the Co–Cr3 pairs at 2.79 Å, all of the Cr1–Cr2 pairs at 2.79 Å, none of the Co–Cr2 pairs at 3.48 Å and all of the Cr1–Cr3 pairs at 3.49 Å (1.1 μB on Co)", "energy_meV_per_magnetic_atom": 7.9}, {"order": "spins opposed in all of the Co–Cr3 pairs at 2.79 Å, all of the Cr1–Cr2 pairs at 2.79 Å, half of the Co–Cr2 pairs at 3.48 Å and half of the Cr1–Cr3 pairs at 3.49 Å (1.5 μB on Co)", "energy_meV_per_magnetic_atom": 63}]}, "structure": {"cell": {"a": 5.377, "b": 3.693, "c": 6.422, "beta": 90.19}, "sites": [["Cr", "1a", 0, 0, 0], ["Cr", "1d", 0.5, 0, 0], ["Cr", "1f", 0, 0.5, 0.5], ["Co", "1h", 0.5, 0.5, 0.5], ["As", "2m", 0.267, 0, 0.6598], ["As", "2n", 0.2575, 0.5, 0.1735]], "relaxed_in": "r²SCAN", "starting_structure": "a calculated one, made by putting other elements into a structure from the Materials Project or the Crystallography Open Database and relaxing it with the learned potential PET-OMat"}, "ground_state": {"method": "r²SCAN", "program": "dft", "energy_above_hull_meV_per_atom": 37}, "notes_on_the_results": {"notes": ["By their coarse meshes of k-points, the list's energies can be several meV off.", "The crystal's relaxation began in space group Pm with 8 atoms in the primitive cell, and ended within 0.03 Å of the higher symmetry of space group P2/m.", "Spins are opposed in all of the Cr1–Cr2 pairs at 2.69 Å and in none of the Co–Co pairs at 3.69 Å.", "This is the lowest state found from 35 collinear starts. The list's distances and energies, per Cr or Co atom, are from rougher runs with fewer k-points, on the structure relaxed from parallel spins. With the two compared states relaxed and with the full k-points, this state lies 26 meV per Cr or Co atom below parallel spins. The list leaves out further states, from +11.4 up.", "By our own fit to the orders' energies, the couplings compete. So a non-collinear order, which this search leaves out, is likely to be lower.", "This order ends lower than in the list, after a relaxation that strains the crystal by up to 3.7% and shifts atoms by up to 0.10 Å."]}}